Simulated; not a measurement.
{"formula": "La5Rh2Ga", "space_group": "I4/mcm", "property": "Bader charges", "method": {"name": "r²SCAN, with Bader's analysis of the density", "program": "our DFT code", "known_error": "In our tests on over 100 crystals, our DFT code's and VASP's mean charges of an element differed by 0.01 e in the median, and by about 0.3 e at most, in perchlorates, where our DFT code's match a calculation with all the electrons."}, "notes": ["A Bader charge is not an oxidation state: in a salt it's usually smaller, and in an alloy it also counts how the atoms share the space.", "Our own script averages the atoms' charges, and gives any maximum of the density on a bond between two like atoms of a non-metal or metalloid to those atoms.", "Electrons between the atoms, as in an electride, count as an atom's unless the density has a maximum there."], "caution": "The crystal's structure or ground state is in some doubt; see the notes after the results.", "values": {"mean_charges_e": {"La": 1.05, "Rh": -1.73, "Ga": -1.8}, "mean_basin_volumes_Å3": {"La": 26.2, "Rh": 28.1, "Ga": 35.5}}, "structure": {"cell": {"a": 8.029, "c": 13.814}, "sites": [["La", "4c", 0, 0, 0], ["La", "16l", 0.1644, 0.6644, 0.1382], ["Rh", "8h", 0.3648, 0.8648, 0], ["Ga", "4a", 0, 0, 0.25]], "relaxed_in": "r²SCAN", "starting_structure": "a calculated one from the Alexandria database"}, "ground_state": {"method": "r²SCAN", "program": "our DFT code", "energy_above_hull_meV_per_atom": 21, "magnetic_order": "ferromagnetic"}, "notes_on_the_results": {"notes": ["The remaining notes are on the crystal's structure and ground state.", "DFT often gives a metal weak moments that the real one lacks, so this one's may not be real."]}, "run_times": {"this_property": ["Our DFT code, r²SCAN single point with Bader charges (16 atoms, 200 k-points, spin-polarised): 44 s on 16 vCPUs (Intel Xeon)."]}}